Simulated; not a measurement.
{"formula": "Cu2GeS3", "space_group": "Cc", "property": "point defect", "of": {"defect": "Gd on Cu's site", "site": ["Cu", "4a", 0, 0.0848, 0]}, "method": {"name": "r²SCAN supercell at one k-point, searched from several starting structures in PBEsol, corrected for its size, and set against HSE06's band edges, with the 4f electrons of Gd held in the core, as many as Gd³⁺ has, but put in the valence for a final correction to the energy", "program": "VASP 6.6.1, with our DFT code for the band edges and the permittivity, and pydefect 0.10.1 for the correction", "known_error": "This sort of defect wasn't checked systematically, but donors' levels deeper than 0.1 eV were 0.4 eV from measured ones on average, and anion vacancies' 0.6 eV; any level at which the 4f shell of Gd gains or loses an electron is missing, and so is any charge that needs one; formation energies were 0.5 eV off for Schottky and Frenkel pairs, nearly all in halides, and a like calculation of neutral oxygen vacancies was 0.8 eV off. The correction for Gd's 4f electrons hasn't been checked against measurement."}, "notes": ["The remaining notes are on the crystal's structure and ground state.", "r²SCAN puts Cu's and Ag's filled d levels too high, so such a compound's gap is typically 0.6 to 1.1 eV too narrow, and can close."], "caution": "Some of these results are doubtful; see the notes after them.", "values": {"host_band_gap_eV": 1.19, "stable_charges": [2, 0], "further_charges_may_be_stable": true, "transition_levels": [{"charges": "+2/0", "above_valence_band_eV": 0.76, "below_conduction_band_eV": 0.44}], "formation_energy_with_fermi_level_at_valence_band_top_eV": {"+2": 1.75, "0": 3.27, "-1": 4.56, "-2": 5.88}, "formation_energy_with_fermi_level_in_mid_gap_eV": 2.95, "growth_for_these_energies": {"favours_the_defect": "most", "chemical_potentials_from_elements_at_0_K_eV": {"Gd": -5.14, "Cu": -0.35}, "in_equilibrium_with": ["the phases into which the crystal would decompose, in its place", "elemental Ge", "solid Cu₅Ge₂S₇ (structure by analogy)", "solid Gd₃CuGeS₇ from the Materials Project"]}}, "structure": {"cell": {"a": 6.423, "b": 11.211, "c": 6.443, "beta": 109.05}, "sites": [["Cu", "4a", 0, 0.0848, 0], ["Cu", "4a", 0.0043, 0.2521, 0.4993], ["Ge", "4a", 0.02, 0.4126, 0.0186], ["S", "4a", 0.3796, 0.0824, 0.1328], ["S", "4a", 0.3807, 0.2471, 0.6259], ["S", "4a", 0.384, 0.4155, 0.1243]], "relaxed_in": "r²SCAN", "starting_structure": "a calculated one from the Materials Project"}, "ground_state": {"method": "r²SCAN", "program": "our DFT code", "energy_above_hull_meV_per_atom": 9, "magnetic_order": "none"}, "notes_on_the_results": {"notes": ["Charges from +2 to −2 were calculated, in a supercell of 48 atoms whose images lie 9.8 Å apart. There, at one mean-value k-point, away from Γ, VASP relaxed 18 defect structures with PBEsol, and then, with r²SCAN, the best at each charge that the defect held. A relaxation stops, often at its first step in the second functional, once it is predicted to gain under 4 meV more in the first or 8 meV in the second, and that gain is counted. One that runs out of steps may have up to 50 meV left. The size correction (after Kumagai and Oba) uses a static permittivity of 10.9 to 13.5 by axis, from our DFT code's perturbation theory with r²SCAN. That functional gives this crystal a direct gap of only 0.43 eV, so the permittivity is a rough one, from a coarse k-mesh that avoids the points of high symmetry. Of two sites it is on the one that is lowest at a charge of +2, by 0.16 eV in PBEsol. Its other charges were started only there, and on another site its levels may differ.", "Aligned by the mean electrostatic potential, HSE06's valence-band top lies 0.62 eV below r²SCAN's, and its conduction-band bottom 0.12 eV above r²SCAN's, whose gap is 0.45 eV with the supercell's settings. Unless it is said below, a deep level stays put while those edges move, so its depth changes by that edge's shift.", "The level (+2/0) is where those two charges cross, but the charge +1 may be stable between them, since the search for a trapped electron found only one that has at most a quarter of its orbital on any one atom, and whose depth this method can't give. Such a carrier can still be a small polaron that one atom shares with its neighbours. By r²SCAN or r²SCAN+rVV10, with the self-interaction taken out, most that we examined had over two thirds of their orbital on seven atoms. The charge of 0 may not be stable at all, since the state at a charge of +1 may lie lower. No negative state was found to be stable in the gap (though the crossing (0/−1) lies only 0.09 eV inside the conduction band).", "At a charge of +2, it has 4 S at 2.58 to 2.70 Å, where Cu had 4 S at 2.28 to 2.31 Å, and lies 0.5 Å off the site. At a charge of 0, it has 6 S at 2.68 to 3.09 Å, 1 Ge at 2.85 Å and 2 Cu at 2.87 Å, where Cu had 4 S at 2.28 to 2.31 Å (of which 1 S is now 3.89 Å away), and lies 2.0 Å off the site, and one Ge atom has moved 0.8 Å off its site.", "At a charge of −2 it or the atoms near it can rearrange, but the best such structure that was found misses being stable by 0.22 eV where it comes nearest: it has 6 S at 2.69 to 2.95 Å, 2 Cu at 2.90 Å and 1 Ge at 2.99 Å, where Cu had 4 S at 2.28 to 2.31 Å (of which 1 S is now 3.72 Å away), and lies 1.8 Å off the site, and one Ge atom has moved 0.8 Å off its site.", "These energies put the crystal 9 meV per atom above its competing phases of other formulas, which is within the functional's error, so it is taken as level with them, which narrows the chemical potentials' range or fixes them.", "The 4f electrons of Gd are held in the core, so any band edge, level or trapping that they would bring is left out. But the competing phases have those electrons in the valence. So VASP repeated the finished supercell that way at a charge of +2, with the atoms held and seven more unpaired electrons, and likewise the ferromagnetic metal. That moved the formation energy by +0.19 eV at +2, which the energies here include. The change at +2 is taken to hold at charges of 0, −1 and −2 too, where Gd's own state is much the same.", "These further numbers aren't settled. At a charge of +1 the search for a trapped electron found one that is bound by 0.35 eV, but only 21% of it lies on its leading atom. The distortion that traps the electron costs 0.33 eV, so that its light would peak at 0.51 eV.", "At a charge of 0 it has moved so far that it is really an interstitial beside a vacancy. Only the nearest neighbours are listed, so longer bonds may be left out."]}, "run_times": {"this_property": ["Our DFT code, r²SCAN single point (12 atoms, 36 k-points): 11 s on 4 vCPUs (AMD EPYC).", "Our DFT code, HSE06 single point with band energies (12 atoms, 80 k-points, bands at 3 k-points): 2.4 min on 16 vCPUs (AMD EPYC).", "Our DFT code, r²SCAN single point with band energies (12 atoms, 100 k-points, bands at 4 k-points): 19 s on 4 vCPUs (AMD EPYC).", "Our DFT code, r²SCAN DFPT permittivity and Born charges with their ground state (12 atoms, 36 k-points): 2.9 min on 16 vCPUs (AMD EPYC).", "Our DFT code, r²SCAN DFPT Γ-point phonons with their ground state (12 atoms, 36 k-points): 16 min on 16 vCPUs (AMD EPYC).", "pydefect, finite-size charge corrections, 21 runs: 2 to 4 s each on 4 vCPUs (AMD EPYC), summing to 69 s.", "Its runs, timed or not, include those on the perfect crystal, and any on an element, but not those behind its hull of competing phases."]}}